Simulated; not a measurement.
{"formula": "Cs3Sb2Br9", "space_group": "P-3m1", "property": "the gap in a hybrid made for molecules, with unscreened exchange at long range", "method": {"name": "a long-range corrected hybrid, starting from the crystal as relaxed in r²SCAN+rVV10", "program": "dft", "settings": {"hybrid": "CAM-B3LYP"}, "run_in": "CAM-B3LYP", "as_run": ["The DFT code calculated the crystal as relaxed in r²SCAN+rVV10, with no atom moved, in CAM-B3LYP, which has 19% exact exchange at short range and 65% at long range, with parameters fitted to molecules."], "in_general": "CAM-B3LYP (Yanai et al., 2004) and LC-ωPBE (Vydrov and Scuseria, 2006) lack a crystal's screening. Spin–orbit coupling and zero-point motion are left out. Allowing for those, in our tests CAM-B3LYP's gaps were 1 to 3 eV too wide in semiconductors and main-group oxides, and LC-ωPBE's 4 to 5, reaching 5 and 7 with partly filled d shells. CAM-B3LYP was within about 1 eV in alkali halides and alkaline-earth fluorides. The DFT code gives the levels and the moments. Our own scripts find the band edges, taking levels between the k-mesh's points from a like hybrid of shorter range."}, "notes": ["The DFT code calculated the crystal as relaxed in r²SCAN+rVV10, with no atom moved, in CAM-B3LYP, which has 19% exact exchange at short range and 65% at long range, with parameters fitted to molecules."], "structure": {"cell": {"a": 7.829, "c": 9.668}, "sites": [["Cs", "1a", 0, 0, 0], ["Cs", "2d", "1/3", "2/3", 0.3305], ["Sb", "2d", "1/3", "2/3", 0.8087], ["Br", "3e", 0.5, 0, 0], ["Br", "6i", 0.1676, 0.8324, 0.6602]], "relaxed_in": "r²SCAN+rVV10", "starting_structure": "a measured one from the Crystallography Open Database"}, "values": {"band_gap_by_CAM-B3LYP_in_eV": 4.78}, "notes_on_the_results": {"notes": ["Band gap (CAM-B3LYP): 4.78 eV, direct, at Γ. r²SCAN+rVV10's own gap is 2.01 eV, and direct."]}, "run_times": {"this_calculation": ["CAM-B3LYP single point (14 atoms, 18 k-points): 45 s on 16 vCPUs (AMD EPYC).", "The DFT code, double-range-separated hybrid single point with band energies (14 atoms, 18 k-points, bands at 2 k-points): 59 s on 16 vCPUs (AMD EPYC).", "Together these used 28 vCPU-minutes."]}}